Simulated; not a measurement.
{"formula": "Sc2Mn3Co", "space_group": "Cmcm", "property": "magnetocrystalline anisotropy and orbital moments", "method": {"name": "r²SCAN with spin–orbit coupling, in the projected form, by second variation, summed by tetrahedra, without the spins' canting", "program": "dft", "known_error": "On 20 ferromagnetic metals in our tests, given their measured structures and orders, it had the measured easy direction for 16 and the anisotropy constant within a factor of two for 10, but another order can reverse its sign. r²SCAN has no unique form for spins that can tilt. On 60 random magnets with small cells, in the DFT code but with smearing, older PAW data and coarser k-meshes, the spin–orbit part in its multicollinear form, which we trust less, differed from the projected form's by a median of 21%, and had the other sign for 6."}, "notes": ["The anisotropy field is 2K/M, the magnetic hardness is √(K/μ₀M²), and the bound on the energy product is for a coercivity as large as that field.", "The remaining notes are on the crystal's structure and ground state.", "r²SCAN puts the magnetic metals Cr, Fe and Co too low in energy beside many of their compounds, so one that has been made can seem unstable, most of all where that element is among its competing phases.", "A non-collinear magnetic order, of which none was calculated, may be lower.", "r²SCAN can give a metal moments that are too large, or that the real one lacks, and can choose the wrong order.", "r²SCAN's large moments on Mn made several metals' volumes over 5% too large in our tests."], "caution": "The crystal's structure or ground state is in some doubt; see the notes after the results.", "values": {"anisotropy_constant_MJ_per_m3": 1.1, "anisotropy_energy_meV_per_magnetic_atom": 0.16, "easy_axis": "a", "hard_axis": "c", "direction_is_clear_of_the_k_point_error": true, "anisotropy_field_T": 9.2, "magnetic_hardness_parameter": 3.89, "bound_on_the_energy_product_kJ_per_m3": 18, "spin_magnetisation_T": 0.3, "orbital_moments_μB": {"spins along a": {"Sc": -0.002, "Mn2": 0.01, "Mn1": 0.011, "Co": 0.036}, "spins along b": {"Sc": -0.003, "Mn2": 0.012, "Mn1": 0.013, "Co": 0.037}}}, "structure": {"cell": {"a": 5.262, "b": 8.579, "c": 8.326}, "sites": [["Sc", "8f", 0, 0.3337, 0.0614], ["Mn", "4c", 0, 0.8277, 0.25], ["Mn", "8g", 0.2458, 0.079, 0.25], ["Co", "4a", 0, 0, 0]], "relaxed_in": "r²SCAN", "starting_structure": "a calculated one from the Open Quantum Materials Database"}, "ground_state": {"method": "r²SCAN", "program": "dft", "energy_above_hull_meV_per_atom": 33, "magnetic_order": "ferrimagnetic", "kind_of_order_is_decided_in_this_method": false}, "notes_on_the_results": {"notes": ["In the calculated order, spins are opposed in all of the Mn1–Mn2 pairs at 2.52 Å and in none of the Co–Mn2 pairs at 2.54 Å. An element's sites are numbered as they come in the structure. The real crystal's pattern can be another.", "Spin–orbit coupling is added to the collinear state by second variation. In r²SCAN the spin moments within atomic spheres are Sc −0.33, Mn2 3.15, Mn1 −3.45, Co 0.84 μB. The magnetic atoms are taken to be those of Mn2, Mn1 and Co.", "The easiest direction is a. Spins along b cost 0.162 meV per magnetic atom more, and along c, the hardest, 0.194. The barrier between the first two is K = 1.10 MJ/m³, to within about 0.02 from the k-points and how they are summed.", "In meV per magnetic atom, the energy along b less that along a is made of +0.059 from spin–orbit coupling in second variation with smearing, +0.007 from removing the smearing and +0.097 from the dipolar fields between the atoms (without a sample's shape). Half the change in each element's spin–orbit energy is Sc +0.000, Mn +0.050, Co +0.009. That splits what two elements cause together equally between them, and would add up to the first part if second order were exact.", "Orbital moments are means over a site's atoms, projected on orthogonalised (Löwdin) atomic orbitals, in second variation, and positive where parallel to the atom's spin.", "The dipolar part is summed over the spin density of the run without spin–orbit coupling. It leaves out each atom's field on itself, taking an atom to be all the points that lie nearest to it. With touching spheres as the atoms, it would be +0.098 meV per magnetic atom, in place of +0.097.", "In its projected form, r²SCAN sees the spin density only along the direction that is being tested, so a tilt of the spins away from that direction has no exchange field. Symmetry lets the spins cant when they lie along some of these directions. The projected form leaves out the energy of that canting, which can exceed the whole anisotropy, and reverse its sign.", "The finest k-mesh has 2,048 points. The directions' energies are summed on it by tetrahedra, which have no smearing but converge more slowly with the k-mesh. The density, the spin and orbital moments and the elements' shares have a Gaussian smearing of 0.1 eV. The PAW data and the cutoff, of 561 eV, are the defaults of the DFT code.", "The anisotropy is for 0 K, and includes the dipolar energy. We haven't tested the orbital moments against measurements. The anisotropy belongs to the distorted crystal, and can be quite different in space group P6_3/mmc, with which the relaxation began.", "The remaining notes are on the crystal's structure and ground state.", "The crystal's relaxation began in space group P6_3/mmc with 12 atoms in the primitive cell, and didn't keep that symmetry.", "The magnetic order is undecided, since the runs disagree on how the lowest states rank."]}, "run_times": {"this_property": ["r²SCAN single point (12 atoms, 256 k-points, spin-polarised): 79 s on 8 vCPUs (Intel Xeon).", "NumPy and SciPy, dipolar sum over the spin density: 12 s on 8 vCPUs (Intel Xeon).", "r²SCAN single point with force-theorem magnetic anisotropy, continued from the converged state (12 atoms, 256 k-points, 2,048-point k-mesh for the non-self-consistent bands, spin-polarised): 11 min on 8 vCPUs (Intel Xeon).", "Together these used 1.7 vCPU-hours."]}}